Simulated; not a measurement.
{"formula": "HfMoAl", "space_group": "Pnma", "property": "Bader charges", "method": {"name": "r²SCAN, with Bader's analysis of the density", "program": "our DFT code", "known_error": "In our tests on over 100 crystals, our DFT code's and VASP's mean charges of an element differed by 0.01 e in the median, and by about 0.3 e at most, in perchlorates, where our DFT code's match a calculation with all the electrons."}, "notes": ["A Bader charge is not an oxidation state: in a salt it's usually smaller, and in an alloy it also counts how the atoms share the space.", "Our own script averages the atoms' charges, and gives any maximum of the density on a bond between two like atoms of a non-metal or metalloid to those atoms.", "Electrons between the atoms, as in an electride, count as an atom's unless the density has a maximum there.", "The values leave out spin–orbit coupling."], "caution": "The crystal's structure or ground state is in some doubt; see the notes after the results.", "values": {"mean_charges_e": {"Hf": 1.2, "Mo": -1.01, "Al": -0.2}, "mean_basin_volumes_Å3": {"Hf": 16.0, "Mo": 21.8, "Al": 15.2}}, "structure": {"cell": {"a": 7.282, "b": 3.397, "c": 8.563}, "sites": [["Hf", "4c", 0.0575, 0.25, 0.1652], ["Mo", "4c", 0.1169, 0.25, 0.5646], ["Al", "4c", 0.2472, 0.25, 0.8643]], "relaxed_in": "r²SCAN", "starting_structure": "a calculated one from the Open Quantum Materials Database"}, "ground_state": {"method": "r²SCAN", "program": "our DFT code", "energy_above_hull_meV_per_atom": 57, "magnetic_order": "none"}, "notes_on_the_results": {"notes": ["The remaining notes are on the crystal's structure and ground state.", "Another structure of this formula, one from the Materials Project in space group Amm2, lies 46 meV per atom below the crystal."]}, "run_times": {"this_property": ["Our DFT code, r²SCAN single point with Bader charges (12 atoms, 400 k-points): 83 s on 4 vCPUs (Intel Xeon)."]}}